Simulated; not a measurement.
{"formula": "Li4MgCo3O8", "space_group": "C2/m", "property": "relaxed structure and formation energy", "method": {"name": "r²SCAN+U (U = 2.3 eV on Co)", "program": "dft", "known_error": "On oxides and halides with a U in our tests, it missed measured formation enthalpies by 0.03 eV per atom and volumes by 1% on average. Its competing phases and elements may have used any of our builds. Put on one zero, their energies agreed within 0.13 meV per atom in nine of ten, but about one magnetic run in fifty ended in another state."}, "notes": ["A learned potential took the relaxation's first steps, and DFT finished it. No distortion of lower symmetry was looked for, except any that an order of spins or orbitals brings, so the crystal may be unstable against one.", "The hull is built from a list of measured and predicted phases of these elements, in the same method. Most of those were relaxed by a learned potential and then loosely by DFT, which in a few left the potential's cell as it was.", "The energies of the metals with a U, and of O₂, F₂ and Cl₂, each have a shift that is fitted to measured formation enthalpies.", "A label such as Li1 counts that element's sites, in the structure's order.", "The formation energy is relative to bcc Li, hcp Mg, Co's fitted energy and O₂'s fitted energy.", "Our list of phases has no other structure of this formula, so none was compared.", "In our tests on oxides, the gap in r²SCAN with a U missed measured ones by 0.5 eV on average, and was about as often too wide as too narrow.", "r²SCAN+U can choose the wrong magnetic order, or give one to a crystal that really has none.", "With a U, an order of the d orbitals can distort a crystal far more than it really does."], "caution": "Some of these results are doubtful; see the notes after them.", "structure": {"cell": {"a": 9.809, "b": 5.669, "c": 5.713, "beta": 124.71}, "sites": [["Li", "2a", 0, 0, 0], ["Li", "2b", 0, 0.5, 0], ["Li", "4e", 0.25, 0.25, 0], ["Mg", "2c", 0, 0, 0.5], ["Co", "2d", 0, 0.5, 0.5], ["Co", "4f", 0.25, 0.25, 0.5], ["O", "4i", 0.2478, 0, 0.7262], ["O", "4i", 0.261, 0, 0.2818], ["O", "8j", 0.0118, 0.2657, 0.2793]], "relaxed_in": "r²SCAN+U (U = 2.3 eV on Co)", "before_relaxation": {"source": "a calculated one from the Materials Project", "space_group": "R-3m", "cell": {"a": 5.711, "c": 14.216}, "sites": [["Li", "3a", 0, 0, 0], ["Li", "9e", 0.5, 0, 0], ["Mg", "3b", 0, 0, 0.5], ["Co", "9d", 0.5, 0, 0.5], ["O", "6c", 0, 0, 0.2389], ["O", "18h", 0.1587, 0.8413, 0.0928]]}}, "values": {"formation_energy_eV_per_atom": -1.839, "energy_above_hull_meV_per_atom": 21, "band_gap_eV": 1.08, "density_g_per_cm3": 4.54, "volume_Å3_per_atom": 8.16, "magnetic_order": "antiferromagnetic", "kind_of_order_is_decided_in_this_method": true, "net_moment_μB_per_formula_unit": 0.0, "dimensions_of_bonding": 3, "is_polar": false, "nearest_neighbours_Å": {"Co–O": 1.88, "Mg–O": 2.0, "Li–O": 2.03}, "neighbours": {"Li1": "6 O (2 at 2.11 and 4 at 2.15 Å) [LiO₆ octahedron, angles 85 to 95°]", "Li2": "6 O (4 at 2.03 and 2 at 2.04 Å) [LiO₆ octahedron, angles 82 to 98°]", "Li3": "6 O (4 at 2.10 and 2 at 2.12 Å) [LiO₆ octahedron, angles 83 to 97°]", "Mg": "6 O (2 at 2.00 and 4 at 2.01 Å) [MgO₆ octahedron, angles 83 to 97°]", "Co1": "6 O (4 at 1.88 and 2 at 1.93 Å) [CoO₆ octahedron, angles 85 to 95°]", "Co2": "6 O (2 at 1.92 and 4 at 1.93 Å) [CoO₆ octahedron, angles 84 to 96°]", "O1 and O3": "2 Co at 1.88 to 1.93 Å, 1 Mg at 2.00 to 2.01 Å and 3 Li at 2.03 to 2.15 Å", "O2": "3 Co at 1.93 Å and 3 Li (2 at 2.10 and 1 at 2.11 Å)"}, "shortest_distances_of_other_pairs_Å": {"Li–Li": 2.83, "Mg–Co": 2.83, "Co–Co": 2.83, "Li–Mg": 2.86, "Li–Co": 2.86}, "lowest_mixture_of_other_formulas": [{"formula": "LiCoO2", "space_group": "R-3m", "share_of_atoms": 0.5, "formation_energy_eV_per_atom": -1.699, "structure_is_from": "the Materials Project"}, {"formula": "Li2CoO3", "space_group": "C2/m", "share_of_atoms": 0.375, "formation_energy_eV_per_atom": -1.682, "structure_is_from": "the Materials Project"}, {"formula": "MgO", "space_group": "Fm-3m", "share_of_atoms": 0.125, "formation_energy_eV_per_atom": -3.047, "structure_is_from": "the Materials Project"}], "energy_above_that_mixture_meV_per_atom": 21}, "notes_on_the_results": {"notes": ["One compound that might be among its lowest competing phases, Li₁₄MgCo₁₃O₂₈ (from the Materials Project, space group P-1, with 56 atoms in its primitive cell), went uncalculated, so the energy above the hull may be too low.", "The crystal's structure is within 0.1 Å of space group R-3m.", "The crystal's relaxation began in space group R-3m with 16 atoms in the primitive cell, and didn't keep that symmetry.", "Through their 6 O, Li1 and Li3 each share edges with 6 Li, 2 Mg and 4 Co, and corners with 6 Co. Through its 6 O, Li2 shares edges with 6 Li and 6 Co, and corners with 6 Mg. Through its 6 O, Mg shares edges with 6 Li and 6 Co, and corners with 6 Li. Through its 6 O, each Co shares edges with 6 Li, 2 Mg and 4 Co, and corners with 6 Li.", "Occupations of the d shells' natural orbitals, out of 1 for each spin, with U = 2.3 eV on Co: Co2, 1.00, 0.99 × 2, 0.35, 0.31 in both spins; Co1, majority 1.00 × 3, 0.56, 0.50 and minority 1.00 × 2, 0.51, 0.33, 0.22.", "The electrons with a U may settle in several states, and this is the lowest that a search found in this cell. The orbitals with a U have less symmetry than the starting structure, and the atoms were free to follow.", "Whether the band gap is direct is left open, since the calculated cell, of 32 atoms, is nearly 8 copies of a smaller one, whose bands it folds together."]}, "run_times": {"relaxation_and_ground_state": ["r²SCAN+U single point, 18 runs (16 atoms): from 10 s to 2.2 min (both of those: 4×4×4 k-mesh, spin-polarised) on 4 vCPUs (Intel Xeon), summing to 11 min.", "r²SCAN+U single point, 16 runs (spin-polarised): from 11 s (16 atoms, 128 k-points, light settings) to 4.7 min (32 atoms, 192 k-points) on 16 vCPUs, summing to 13 min.", "r²SCAN+U search for the lowest filling of the orbitals, 4 runs (spin-polarised, light settings): from 2.1 min (32 atoms, 12 k-points) to 12 min (16 atoms, 25 k-points) on 4 vCPUs (Intel Xeon), summing to 27 min.", "r²SCAN+U single point, 2 runs (16 atoms, 4×4×4 k-mesh, spin-polarised): 61 s to 9.9 min each on 4 vCPUs (Intel Xeon).", "r²SCAN+U relaxation, 2 runs (16 atoms, 5×5×5 k-mesh, spin-polarised): 22 s (8 steps) and 49 s (6 steps) on 16 vCPUs (Intel Xeon).", "r²SCAN+U single point with band energies, 2 runs (32 atoms, 192 k-points, spin-polarised): 1.7 min (bands at 29 k-points) and 2.0 min (bands at 130 k-points) on 16 vCPUs (Intel Xeon).", "Together these used 8.1 vCPU-hours."]}}